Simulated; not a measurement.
{"formula": "C9H12BrN3O4S", "space_group": "P-1", "property": "refractive index and optical absorption", "method": {"name": "r²SCAN+rVV10 by independent particles, moved to HSE06's gap, without excitons, local fields, phonons or spin–orbit coupling", "program": "dft", "known_error": "In our tests on three crystals of molecules or rare-gas atoms the refractive index was 6 to 9% too high, partly because their relaxed cells are denser than the measured ones."}, "notes": ["Local fields, which are strong in a molecule or a molecular ion, would lower the index most along its bonds, and can halve the birefringence, though they hardly changed a carbonate's.", "The onsets rest on HSE06's gap, which is too narrow in such crystals, and leave out excitons, which lower a real edge and so take back much of that error, or reverse it. In our two tests, that gap lay 0.3 and 0.4 eV above the measured edge of absorption.", "Coordinates of k are in the reciprocal axes of the conventional cell.", "The remaining notes are on the crystal's structure and ground state.", "In a crystal of molecules, the gap in r²SCAN+rVV10 was typically 35 to 45% narrower than by G₀W₀ in our tests."], "caution": "Some of these results are doubtful; see the notes after them.", "values": {"refractive_index_at_long_wavelengths": 1.78, "electronic_permittivity": 3.17, "refractive_index_at_589_nm": 1.84, "refractive_index_at_589_nm_by_polarisation": {"at 59° from a": 1.58, "at 23° from b": 1.82, "at 30° from c": 2.1}, "birefringence_at_long_wavelengths": 0.407, "birefringence_at_589_nm": 0.523, "abbe_number": 14, "onset_of_direct_absorption_at_1_per_μm_eV": 3.58, "onset_above_band_gap_eV": 0.06, "onset_of_direct_absorption_at_10_per_μm_eV": 3.58, "direct_absorption_at_589_nm_per_μm": 0, "efficiency_of_an_ideal_solar_cell_0.5_μm_thick_by_direct_absorption_percent": 0.9}, "structure": {"cell": {"a": 6.293, "b": 9.404, "c": 10.718, "alpha": 91.22, "beta": 102.76, "gamma": 107.41}, "sites": [["C", "2i", 0.0429, 0.1571, 0.4104], ["C", "2i", 0.1039, 0.6565, 0.6308], ["C", "2i", 0.1614, 0.9625, 0.9052], ["C", "2i", 0.1769, 0.7316, 0.5312], ["C", "2i", 0.2304, 0.3367, 0.8343], ["C", "2i", 0.2634, 0.7365, 0.964], ["C", "2i", 0.3303, 0.693, 0.4667], ["C", "2i", 0.4295, 0.7558, 0.3736], ["C", "2i", 0.4225, 0.316, 0.6755], ["H", "2i", 0.0177, 1.0044, 0.8701], ["H", "2i", 0.0691, 0.3289, 0.7667], ["H", "2i", 0.1403, 0.082, 0.4013], ["H", "2i", 0.1395, 0.5614, 0.6744], ["H", "2i", 0.1921, 0.622, 0.9855], ["H", "2i", 0.1969, 0.2814, 0.9193], ["H", "2i", 0.2554, 1.0193, 1.0001], ["H", "2i", 0.2752, 0.9859, 0.8392], ["H", "2i", 0.3333, 0.4538, 0.8602], ["H", "2i", 0.3673, 0.7409, 0.8935], ["H", "2i", 0.3704, 0.8021, 0.0528], ["H", "2i", 0.3766, 0.5951, 0.499], ["O", "2i", 0.1744, 0.4505, 0.1741], ["O", "2i", 0.3118, 0.2281, 0.2137], ["O", "2i", 0.3568, 0.2585, 0.7791], ["O", "2i", 0.3683, 0.4202, 0.6284], ["N", "2i", 0.0385, 0.2732, 0.3328], ["N", "2i", 0.0782, 0.8017, 0.919], ["N", "2i", 0.0817, 0.8465, 0.5072], ["S", "2i", 0.1341, 0.2965, 0.1956], ["Br", "2i", 0.3875, 0.9306, 0.3012]], "relaxed_in": "r²SCAN+rVV10", "starting_structure": "a measured one from the Crystallography Open Database"}, "ground_state": {"method": "r²SCAN+rVV10", "program": "dft", "energy_above_hull_meV_per_atom": 321, "magnetic_order": "none"}, "notes_on_the_results": {"notes": ["Every transition is moved up by 0.75 eV, which makes the least direct gap 3.58 eV, as in HSE06. The band gap in HSE06 is 3.52 eV, and without phonons nothing is absorbed between the two.", "The transition across r²SCAN+rVV10's least direct gap, at the zone-boundary point k = (0, 0.5, −0.5), is allowed: its Kane energy 2|p|²/m is 1.59 eV, as a mean over polarisations.", "Some polarisation reaches 1 per μm at 3.58 eV, but from 4.34 to 4.62 eV none does, and only at 5.05 eV do they all. The first polarisation lies at 39° from c and the last at 43° from a, 37° apart. In between, the strongest absorption falls back to 0.00 per μm, at 4.34 eV.", "Up to 11 eV, the mean ε₂, smoothed by 0.1 eV, has 6 peaks, of which the lowest in energy and the most prominent are 4.7 at 3.9 eV, 2.1 at 6.6 eV, 2.4 at 8.7 eV and 2.7 at 9.6 eV.", "A weaker band lies below the main absorption, and the onset at 1 per μm may be either's.", "The remaining notes are on the crystal's structure and ground state.", "Its volume ends 7% smaller than in the measured structure from which it began. The calculation leaves out thermal and zero-point expansion."]}, "run_times": {"this_property": ["HSE06 single point with band energies (60 atoms, 18 k-points, bands at 6 k-points): 53 s on 32 vCPUs (Intel Xeon).", "r²SCAN+rVV10 single point with independent-particle optics (60 atoms, 36 k-points, 244 bands, k·p interpolation between the k-points): 39 s on 16 vCPUs (AMD EPYC).", "r²SCAN+rVV10 single point with independent-particle optics (60 atoms, 36 k-points, 1 k-point for the optics, 84 empty bands): 24 s on 16 vCPUs (AMD EPYC).", "Together these used 45 vCPU-minutes."]}}